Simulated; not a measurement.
{"formula": "Y2W2C3", "space_group": "C2/m", "property": "orbital make-up of the electronic states", "method": {"name": "r²SCAN, with Löwdin's projections of the states", "program": "our DFT code", "known_error": "In our tests on 61 crystals, our DFT code and VASP agreed within 0.05 eV on a centre and 1 point on a share nine times in ten, but another choice of orbitals often changes a share by 10 to 60% of itself, and typically moves a centre by 0.1 eV, or by 0.3 for an early metal's d and 0.7 for a metal's p."}, "notes": ["Our DFT code projects the states on free atoms' orbitals, made orthogonal by Löwdin's method, and our own script averages over energy, so counts and shares are approximate.", "A shell's centre is the mean energy of the middle 80% of its filled states, over all its element's atoms, and its marks are the means around their 10% and 90% points. Its count includes its share of the bonds, so a formally empty shell has one too.", "Energies are from the Fermi level, and states are counted down to −17 eV. A shell may have gaps between its marks, so its centre is a mean and needn't be a level. Weight in a distant band can pull a mark far out, and the centre too.", "Densities of states are of both spins, and are converged to about 5%, except beside narrow peaks and in dips. Those at the Fermi level are averaged over about 0.1 eV, so beside a steep edge they take in its tail.", "The rest of the states lies in shells that aren't named, such as most elements' outer s, or in no orbital, as between the atoms. Most metals' empty p shells aren't projected on, so their neighbours' counts and shares take in part of that weight.", "The d shell of Y is wide enough to take in part of the neighbours' states, so its weight in the filled states and at the Fermi level can be too high.", "These states are calculated without spin–orbit coupling, which would split W 5d."], "values": {"filled_shells": {"Y 4d": {"electrons_per_atom": 2.0, "centre_eV": null, "lower_mark_eV": null, "upper_mark_eV": -0.6}, "W 5d": {"electrons_per_atom": 4.7, "centre_eV": -3.33, "lower_mark_eV": null, "upper_mark_eV": -0.7}, "C 2p": {"electrons_per_atom": 3.2, "centre_eV": -3.73, "lower_mark_eV": -5.6, "upper_mark_eV": -1.9}}, "states_at_the_fermi_level_per_eV_per_atom": 0.21, "mean_states_per_eV_per_atom_in_ranges_from_the_fermi_level": {"−1.5 to 0 eV": 0.48, "−0.3 to 0 eV": 0.26, "0 to 0.3 eV": 0.26, "0 to 1.5 eV": 0.38}, "shares_at_the_fermi_level_percent": {"W 5d": 45, "Y 4d": 31, "C 2p": 15, "the rest": 9}, "states_at_the_fermi_level_per_eV_per_atom_of_its_element": {"Y 4d": 0.23, "W 5d": 0.33, "C 2p": 0.073}}, "structure": {"cell": {"a": 11.831, "b": 3.317, "c": 5.721, "beta": 112.91}, "sites": [["Y", "4i", 0.3902, 0, 0.1811], ["W", "4i", 0.1558, 0, 0.3253], ["C", "2a", 0, 0, 0], ["C", "4i", 0.25, 0, 0.733]], "relaxed_in": "r²SCAN", "starting_structure": "a calculated one from the Open Quantum Materials Database"}, "ground_state": {"method": "r²SCAN", "program": "our DFT code", "energy_above_hull_meV_per_atom": 0, "magnetic_order": "none"}, "notes_on_the_results": {"notes": ["Part of Y 4d lies far down, among the s bands, which pull its lower mark down to −9.2 eV, and can pull its centre too, which comes out at −2.92 eV, so neither is given as a value.", "Part of W 5d lies far down, among the s bands, which pull its lower mark down to −8.2 eV, so that isn't given as a value.", "Within 1.5 eV of the Fermi level the density of states, per eV and atom and averaged over about 0.1 eV, is highest (0.61) at −0.70 eV. Within 1.5 eV of the Fermi level it is lowest (0.21) at +0.05 eV."]}, "run_times": {"this_property": ["Our DFT code, r²SCAN single point with density of states (7 atoms, 847 k-points, 5,733-point k-mesh for the density of states): 36 s on 16 vCPUs (AMD EPYC)."]}}